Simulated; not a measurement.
{"formula": "Ni3Sn4", "space_group": "C2/m", "property": "relaxed structure and ground state", "method": {"name": "rVV10", "program": "VASP 6.6.1", "in_general": "The crystal is relaxed with density functional theory in VASP, a plane-wave PAW code, using rVV10, a nonlocal van der Waals functional, with spin. DFT starts from a learned potential's guess (PET-MAD or PET-OMat) where that lies near the starting structure, and from the starting structure too where the guess goes far. A few collinear magnetic orders are tried wherever a moment survives, and the relaxation keeps the starting symmetry unless such an order lowers it. All this is at 0 K, for perfectly ordered crystals, without zero-point energy, spin–orbit coupling or a Hubbard U. VASP gives the energies, forces and stresses, and our own optimiser moves the atoms and the cell, with the stress corrected for the finite cutoff."}, "values": {"volume_Å3_per_atom": 18.82, "density_g_per_cm3": 8.21, "formation_energy_eV_per_atom": -0.173, "band_gap_eV": 0.0, "magnetic_order": "none"}, "structure": {"cell": {"a": 12.409, "b": 4.138, "c": 5.314, "beta": 105.07}, "sites": [["Ni", "2a", 0, 0, 0], ["Ni", "4i", 0.2163, 0, 0.336], ["Sn", "4i", 0.1719, 0, 0.8123], ["Sn", "4i", 0.4274, 0, 0.6862]], "relaxed_in": "rVV10", "starting_structure": "a measured one from the Crystallography Open Database", "before_relaxation": {"space_group": "C2/m", "cell": {"a": 12.214, "b": 4.06, "c": 5.219, "beta": 105}, "sites": [["Ni", "2a", 0, 0, 0], ["Ni", "4i", 0.2147, 0, 0.3369], ["Sn", "4i", 0.1718, 0, 0.8123], ["Sn", "4i", 0.4286, 0, 0.6864]]}}, "measured": ["Measured at an unlisted temperature: a = 12.214 Å, b = 4.060 Å, c = 5.219 Å and β = 105.00° (Jeitschko and Jaberg, Acta Crystallographica B 38, 598, 1982; COD 2106093). The relaxed volume is 5.4% larger. In the measured cell, the relaxed fractional coordinates put every atom within 0.03 Å of its measured place."], "notes_on_the_results": {"notes": ["Relaxed Ni₃Sn₄: space group C2/m, 7 atoms in the primitive cell, 18.82 Å³ per atom, 8.21 g/cm³", "Neighbours: Ni1 has 6 Sn (2 at 2.58 and 4 at 2.66 Å) and 2 Ni at 2.81 Å. Ni2 has 7 Sn at 2.69 to 2.79 Å and 3 Ni (2 at 2.69 and 1 at 2.81 Å). Sn1 has 5 Ni at 2.58 to 2.73 Å and 5 Sn (2 at 3.16, 2 at 3.33 and 1 at 3.41 Å). Sn2 has 5 Ni (2 at 2.66, 2 at 2.71 and 1 at 2.79 Å) and 5 Sn at 3.00 to 3.41 Å.", "Formation energy: −0.173 eV per atom, from ferromagnetic fcc Ni (space group Fm-3m) and grey Sn (space group Fd-3m).", "Magnetism: no moments. No lower state came from starting with parallel spins.", "Band gap (rVV10): none, so it is a metal. The density of states at the Fermi level, averaged over about 0.1 eV, is 0.45 per eV per atom."]}, "run_times": {"this_calculation": ["VASP, rVV10 single point, 5 runs (7 atoms): from 64 s (200 k-points, light settings) to 3.0 min (384 k-points) on 16 vCPUs (AMD EPYC), summing to 11 min.", "The learned potential PET-OMat, finite-difference Hessian to precondition DFT's relaxation, 2 runs (7 atoms): 7 s each on 4 vCPUs (AMD EPYC).", "VASP, rVV10 relaxation, 2 runs (7 atoms): 3.4 min (160 k-points, 3 steps) and 5.7 min (384 k-points, 4 steps) on 16 vCPUs.", "VASP, rVV10 single point with band energies (7 atoms, 360 k-points, bands at 282 k-points): 7.7 min on 16 vCPUs (AMD EPYC).", "Together these used 7.3 vCPU-hours."]}}